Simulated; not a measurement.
{"formula": "NaTiIO6", "space_group": "P-31c", "property": "relaxed structure and formation energy", "method": {"name": "r²SCAN", "program": "our DFT code", "known_error": "On oxides and halides in our tests, it missed measured formation enthalpies by 0.07 eV per atom and volumes by 1% on average. Its competing phases and elements may have used any of our builds. Put on one zero, their energies agreed within 0.13 meV per atom in nine of ten, but about one magnetic run in fifty ended in another state."}, "notes": ["A learned potential took the relaxation's first steps, and DFT finished it. No distortion of lower symmetry was looked for, except any that an order of spins or orbitals brings, so the crystal may be unstable against one.", "The values with spin–orbit coupling rest on a further run, with no atom moved. All the others leave it out. In our tests on six compounds, our DFT code and VASP differed by 0.01 eV per atom on average in the coupling's effect on the formation energy.", "The hull is built from a list of measured and predicted phases of these elements, in the same method. Most of those were relaxed by a learned potential and then loosely by DFT, which in a few left the potential's cell as it was.", "In our tests the cohesive energies of 22 transition metals missed by 0.4 eV per atom on average, and a compound carries its elements' errors in proportion.", "Our list of phases has no other structure of this formula, so none was compared.", "The gap in r²SCAN is typically 20 to 30% too narrow, by our tests."], "structure": {"cell": {"a": 5.141, "c": 10.165}, "sites": [["Na", "2b", 0, 0, 0], ["Ti", "2c", "1/3", "2/3", 0.25], ["I", "2d", "2/3", "1/3", 0.25], ["O", "12i", 0.0127, 0.3846, 0.646]], "relaxed_in": "r²SCAN", "before_relaxation": {"source": "a calculated one from the Alexandria database", "space_group": "P-31c", "cell": {"a": 5.201, "c": 10.452}, "sites": [["Na", "2b", 0, 0, 0], ["Ti", "2c", "1/3", "2/3", 0.25], ["I", "2d", "2/3", "1/3", 0.25], ["O", "12i", 0.0115, 0.3856, 0.6472]]}}, "values": {"formation_energy_eV_per_atom": -1.62, "energy_above_hull_meV_per_atom": 23, "cohesive_energy_eV_per_atom": 4.29, "band_gap_eV": 2.65, "gap_is_direct": false, "least_direct_gap_eV": 2.81, "density_g_per_cm3": 4.19, "volume_Å3_per_atom": 12.93, "magnetic_order": "none", "formation_energy_with_spin_orbit_eV_per_atom": -1.61, "band_gap_with_spin_orbit_eV": 2.65, "least_direct_gap_with_spin_orbit_eV": 2.81, "dimensions_of_bonding": 3, "is_polar": false, "nearest_neighbours_Å": {"I–O": 1.88, "Ti–O": 1.97, "Na–O": 2.45}, "neighbours": {"Na": "6 O at 2.45 Å [NaO₆ octahedron]", "Ti": "6 O at 1.97 Å [TiO₆ octahedron, angles 77 to 96°]", "I": "6 O at 1.88 Å [IO₆ octahedron, angles 81 to 96°]", "O": "1 I at 1.88 Å, 1 Ti at 1.97 Å (I–O–Ti 101°) and 1 Na at 2.45 Å"}, "shortest_distances_of_other_pairs_Å": {"Na–Ti": 3.91}, "lowest_mixture_of_other_formulas": [{"formula": "NaIO3", "space_group": "Pnma", "share_of_atoms": 0.556, "formation_energy_eV_per_atom": -0.956, "structure_is_from": "the Materials Project"}, {"formula": "TiO2", "space_group": "I4_1/amd", "share_of_atoms": 0.333, "formation_energy_eV_per_atom": -3.326, "structure_is_from": "the Materials Project"}, {"formula": "O2", "space_group": "C2/m", "share_of_atoms": 0.111, "formation_energy_eV_per_atom": -0.028, "structure_is_from": "the Materials Project"}], "energy_above_that_mixture_meV_per_atom": 23}, "notes_on_the_results": {"notes": ["Through its 6 O, Na shares corners with 6 Ti and 6 I. Through its 6 O, Ti shares edges with 3 I, and corners with 6 Na. Through its 6 O, I shares edges with 3 Ti, and corners with 6 Na.", "The formation energy is relative to bcc Na, ω-Ti (lower in r²SCAN than its usual form), solid I₂ and O₂ molecules.", "The TiO₂ in the mixture lies 14 meV per atom below its usual form, which is in space group P4_2/mnm (COD 9001681).", "No moments survive from a start with parallel spins.", "The band gap is indirect, from a point near k = (0.44, 0, 0) to Γ. The least direct gap lies at Γ. Here k is in the reciprocal axes of the conventional cell."]}, "run_times": {"relaxation_and_ground_state": ["The learned potential PET-MAD, first guess at the structure, which DFT may not use (18 atoms): 11 s on 4 vCPUs (Intel Xeon).", "Our DFT code, r²SCAN single point, 3 runs (18 atoms): from 10 s (32 k-points) to 16 s (256 k-points) on 4 vCPUs (Intel Xeon), summing to 42 s.", "Our DFT code, r²SCAN relaxation (18 atoms, 48 k-points, 5 steps): 12 s on 4 vCPUs (Intel Xeon).", "Our DFT code, r²SCAN single point with band energies, 3 runs (18 atoms, 48 k-points): from 12 s (bands at 9 k-points) to 17 s (bands at 35 k-points) on 4 vCPUs (Intel Xeon), summing to 42 s.", "Our DFT code, r²SCAN+SOC single point with band energies (18 atoms, 32 k-points, bands at 9 k-points): 22 s on 16 vCPUs (Intel Xeon).", "Together these used 13 vCPU-minutes."]}}